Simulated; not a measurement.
{"formula": "V", "space_group": "Im-3m", "property": "sound speeds, the Debye temperature, and rough estimates of the thermal conductivity", "method": {"name": "Christoffel's equation for sound, starting from the crystal as relaxed in LDA", "program": "dft", "run_in": "LDA", "by_quantity": ["Debye temperature, longitudinal speed of sound, transverse speed of sound: LDA, from the elastic constants"], "in_general": "The elastic constants, from strained cells in the ground state's own method, give the speeds and the Debye temperature. Cahill's model gives the conductivity of a glass, and Slack's formula a rough one for the crystal, with no scattering calculated and the anharmonicity guessed from Poisson's ratio. In our test on 51 measured crystals, with r²SCAN's elastic constants, Slack's was typically off by a factor of 2.6, either way. The ground state's own program gives the stresses. Our own scripts fit the elastic constants to them, and apply the published formulas."}, "values": {"longitudinal_sound_speed_of_a_polycrystal_in_km/s": 6.06, "shear_sound_speed_of_a_polycrystal_in_km/s": 2.03, "Debye_mean_of_the_sound_speeds_in_km/s": 2.09, "highest_sound_speed_in_any_direction_in_km/s": 6.83, "lowest_sound_speed_in_any_direction_in_km/s": 1.3, "acoustic_impedance_of_a_polycrystal_in_MRayl": 40.9, "Debye_temperature_from_the_elastic_constants_in_K": 268, "least_lattice_thermal_conductivity_at_300_K_by_Cahill's_model_in_W/(m_K)": 0.89, "lattice_thermal_conductivity_at_300_K_by_Slack's_formula_in_W/(m_K)": null}, "structure": {"cell": {"a": 2.926}, "sites": [["V", "2a", 0, 0, 0]], "relaxed_in": "LDA", "starting_structure": "a measured one from the Crystallography Open Database"}, "notes_on_the_results": {"notes": ["Sound, from the elastic constants by the DFT code's LDA: in a polycrystal 6.06 km/s lengthwise and 2.03 in shear, from a bulk modulus of 211 GPa, a shear modulus of 27.7 GPa and a density of 6.75 g/cm³. Its acoustic impedance is 40.9 MRayl.", "The three waves' speeds in km/s are 6.83, 1.30 and 1.30 along a. Over all directions they range from 1.30 to 6.83.", "Debye temperature: 268 K, from a mean speed of 2.09 km/s, which is over the single crystal's directions and weights the slowest waves most.", "Cahill's model gives 0.89 W/(m K) at 300 K for the conductivity that its lattice would have as a glass, which is roughly the least that it could have.", "In LDA it is a metal, whose electrons carry and scatter heat, so Slack's estimate is left out."]}, "run_times": {"this_calculation": ["LDA relaxation in a fixed cell for the elastic constants, 2 runs (1 atom, 32×32×32 k-mesh, 1 step): 6 to 7 s each on 4 vCPUs (AMD EPYC)."]}}